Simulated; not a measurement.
{"series": "Ions by the loss of Me from AlMeClₙ, in the gas", "what_changes": "the number of Cl ligands, n", "about": "These values are gathered from the members' own records, and the series may have further members that aren't given here. A pair of members is compared in the methods that have both. The methods disagree on it if two put it in opposite orders, each by more than any stated margin, and it's otherwise too close to tell if one is within that margin. Signs are counted likewise. A percentage is null where the mean size is within the margin. Agreement between methods doesn't show that they're right.", "quantities": [{"quantity": "the threshold at 0 K of dissociative attachment, with the electron on what is lost, in eV", "methods_and_checks": ["A threshold is the least energy that an electron has to bring for the parts at rest, with no barrier or resonance calculated, and a negative one means that the step gives out energy. Single points in PySCF, in a triple-zeta basis with diffuse functions (quadruple zeta for CCSD(T)), on ωB97X-D3(BJ) structures, with a shared spin–orbit shift and, unless the value is vertical, zero-point energy. A member may never have been made. Each ion has the lowest form that any start reached. Other isomers weren't searched for, and may lie lower. Thresholds of attachment aren't checked against measurements."], "members": [{"member": "e⁻ + AlMe → Al + CH3⁻", "ωB97M-V": 3.07, "PBE0-D3(BJ)": 3.01, "r²SCAN-D4": 2.93, "B2GP-PLYP-D3(BJ)": 3.01, "CCSD(T)": 2.99}, {"member": "e⁻ + AlMeCl → AlCl + CH3⁻", "ωB97M-V": 1.27, "PBE0-D3(BJ)": 1.64, "r²SCAN-D4": 1.73, "B2GP-PLYP-D3(BJ)": 1.48, "CCSD(T)": 1.36}, {"member": "e⁻ + AlMeCl2 → AlCl2 + CH3⁻", "ωB97M-V": 3.61, "PBE0-D3(BJ)": 3.5, "r²SCAN-D4": 3.42, "B2GP-PLYP-D3(BJ)": 3.54, "CCSD(T)": 3.53}], "agreement": {"margin": 0.05, "all methods": {"on_each_member's_sign": {"agree": 3, "disagree": 0}, "on_each_pair's_order": {"agree": 3, "disagree": 0}}, "PBE0-D3(BJ) against ωB97M-V": {"on_each_member's_sign": {"agree": 3, "disagree": 0}, "on_each_pair's_order": {"agree": 3, "disagree": 0}, "mean_difference": 0.0667, "mean_absolute_difference_as_percent_of_the_mean_size": 6.8, "mean_absolute_difference_in_changes_between_members_as_percent_of_their_mean_size": 20.5}, "r²SCAN-D4 against ωB97M-V": {"on_each_member's_sign": {"agree": 3, "disagree": 0}, "on_each_pair's_order": {"agree": 3, "disagree": 0}, "mean_difference": 0.0433, "mean_absolute_difference_as_percent_of_the_mean_size": 9.9, "mean_absolute_difference_in_changes_between_members_as_percent_of_their_mean_size": 27.8}, "B2GP-PLYP-D3(BJ) against ωB97M-V": {"on_each_member's_sign": {"agree": 3, "disagree": 0}, "on_each_pair's_order": {"agree": 3, "disagree": 0}, "mean_difference": 0.0267, "mean_absolute_difference_as_percent_of_the_mean_size": 4.3, "mean_absolute_difference_in_changes_between_members_as_percent_of_their_mean_size": 12.0}, "CCSD(T) against ωB97M-V": {"on_each_member's_sign": {"agree": 3, "disagree": 0}, "on_each_pair's_order": {"agree": 3, "disagree": 0}, "mean_difference": -0.0233, "mean_absolute_difference_as_percent_of_the_mean_size": 3.1, "mean_absolute_difference_in_changes_between_members_as_percent_of_their_mean_size": 7.3}}}, {"quantity": "the threshold at 0 K of dissociative ionisation, in eV", "methods_and_checks": ["A threshold is the least energy that an electron has to bring for the parts at rest, with no barrier or resonance calculated, and a negative one means that the step gives out energy. Single points in PySCF, in a triple-zeta basis with diffuse functions (quadruple zeta for CCSD(T)), on ωB97X-D3(BJ) structures, with a shared spin–orbit shift and, unless the value is vertical, zero-point energy. A member may never have been made. Each ion has the lowest form that any start reached. Other isomers weren't searched for, and may lie lower. The check that follows covers only the members that are marked as within it. On 16 measured thresholds of dissociative ionisation (of halomethanes, three hydrides and three carbonyls), ωB97M-V is off by a mean of 0.25 eV (2.1%), which passes the limit of 3% that was set beforehand, as do its trends."], "members": [{"member": "e⁻ + AlMe → Al⁺ + CH3 + 2 e⁻", "ωB97M-V": 8.78, "PBE0-D3(BJ)": 9.02, "r²SCAN-D4": 8.96, "B2GP-PLYP-D3(BJ)": 8.85, "CCSD(T)": 9.01}, {"member": "e⁻ + AlMeCl → AlCl⁺ + CH3 + 2 e⁻", "ωB97M-V": 10.61, "PBE0-D3(BJ)": 10.7, "r²SCAN-D4": 10.57, "B2GP-PLYP-D3(BJ)": 10.57, "CCSD(T)": 10.66}, {"member": "e⁻ + AlMeCl2 → AlCl2⁺ + CH3 + 2 e⁻", "ωB97M-V": 11.4, "PBE0-D3(BJ)": 11.37, "r²SCAN-D4": 11.25, "B2GP-PLYP-D3(BJ)": 11.31, "CCSD(T)": 11.4}], "agreement": {"margin": 0.05, "all methods": {"on_each_member's_sign": {"agree": 3, "disagree": 0}, "on_each_pair's_order": {"agree": 3, "disagree": 0}}, "PBE0-D3(BJ) against ωB97M-V": {"on_each_member's_sign": {"agree": 3, "disagree": 0}, "on_each_pair's_order": {"agree": 3, "disagree": 0}, "mean_difference": 0.1, "mean_absolute_difference_as_percent_of_the_mean_size": 1.2, "mean_absolute_difference_in_changes_between_members_as_percent_of_their_mean_size": 10.3}, "r²SCAN-D4 against ωB97M-V": {"on_each_member's_sign": {"agree": 3, "disagree": 0}, "on_each_pair's_order": {"agree": 3, "disagree": 0}, "mean_difference": -0.00333, "mean_absolute_difference_as_percent_of_the_mean_size": 1.2, "mean_absolute_difference_in_changes_between_members_as_percent_of_their_mean_size": 12.6}, "B2GP-PLYP-D3(BJ) against ωB97M-V": {"on_each_member's_sign": {"agree": 3, "disagree": 0}, "on_each_pair's_order": {"agree": 3, "disagree": 0}, "mean_difference": -0.02, "mean_absolute_difference_as_percent_of_the_mean_size": 0.6, "mean_absolute_difference_in_changes_between_members_as_percent_of_their_mean_size": 6.1}, "CCSD(T) against ωB97M-V": {"on_each_member's_sign": {"agree": 3, "disagree": 0}, "on_each_pair's_order": {"agree": 3, "disagree": 0}, "mean_difference": 0.0933, "mean_absolute_difference_as_percent_of_the_mean_size": 0.9, "mean_absolute_difference_in_changes_between_members_as_percent_of_their_mean_size": 8.8}}}, {"quantity": "the threshold at 0 K of dissociative attachment, with the electron on what remains, in eV", "methods_and_checks": ["A threshold is the least energy that an electron has to bring for the parts at rest, with no barrier or resonance calculated, and a negative one means that the step gives out energy. Single points in PySCF, in a triple-zeta basis with diffuse functions (quadruple zeta for CCSD(T)), on ωB97X-D3(BJ) structures, with a shared spin–orbit shift and, unless the value is vertical, zero-point energy. A member may never have been made. Each ion has the lowest form that any start reached. Other isomers weren't searched for, and may lie lower. Thresholds of attachment aren't checked against measurements."], "members": [{"member": "e⁻ + AlMe → Al⁻ + CH3", "ωB97M-V": 2.8, "PBE0-D3(BJ)": 2.43, "r²SCAN-D4": 2.22, "B2GP-PLYP-D3(BJ)": 2.66, "CCSD(T)": 2.61}, {"member": "e⁻ + AlMeCl → AlCl⁻ + CH3", "ωB97M-V": 1.32, "PBE0-D3(BJ)": 1.29, "r²SCAN-D4": 1.28, "B2GP-PLYP-D3(BJ)": 1.34, "CCSD(T)": 1.27}, {"member": "e⁻ + AlMeCl2 → AlCl2⁻ + CH3", "ωB97M-V": 1.23, "PBE0-D3(BJ)": 1.21, "r²SCAN-D4": 1.2, "B2GP-PLYP-D3(BJ)": 1.25, "CCSD(T)": 1.23}], "agreement": {"margin": 0.05, "all methods": {"on_each_member's_sign": {"agree": 3, "disagree": 0}, "on_each_pair's_order": {"agree": 2, "disagree": 0, "too_close_to_tell": 1}}, "PBE0-D3(BJ) against ωB97M-V": {"on_each_member's_sign": {"agree": 3, "disagree": 0}, "on_each_pair's_order": {"agree": 3, "disagree": 0}, "mean_difference": -0.14, "mean_absolute_difference_as_percent_of_the_mean_size": 7.9, "mean_absolute_difference_in_changes_between_members_as_percent_of_their_mean_size": 22.3}, "r²SCAN-D4 against ωB97M-V": {"on_each_member's_sign": {"agree": 3, "disagree": 0}, "on_each_pair's_order": {"agree": 3, "disagree": 0}, "mean_difference": -0.217, "mean_absolute_difference_as_percent_of_the_mean_size": 12.1, "mean_absolute_difference_in_changes_between_members_as_percent_of_their_mean_size": 35.0}, "B2GP-PLYP-D3(BJ) against ωB97M-V": {"on_each_member's_sign": {"agree": 3, "disagree": 0}, "on_each_pair's_order": {"agree": 3, "disagree": 0}, "mean_difference": -0.0333, "mean_absolute_difference_as_percent_of_the_mean_size": 3.4, "mean_absolute_difference_in_changes_between_members_as_percent_of_their_mean_size": 10.2}, "CCSD(T) against ωB97M-V": {"on_each_member's_sign": {"agree": 3, "disagree": 0}, "on_each_pair's_order": {"agree": 2, "disagree": 0, "too_close_to_tell": 1}, "mean_difference": -0.08, "mean_absolute_difference_as_percent_of_the_mean_size": 4.5, "mean_absolute_difference_in_changes_between_members_as_percent_of_their_mean_size": 12.1}}}]}